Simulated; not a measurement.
{"formula": "InNpO4(OH)2", "space_group": "P-1", "property": "band gap", "method": {"name": "HSE06, without phonons or spin–orbit coupling, but for the values that name the coupling", "program": "our DFT code", "known_error": "In our three tests on gaps that end in an empty f level, HSE06 without spin–orbit coupling lay 0 to 1.1 eV above the measured optical gap."}, "notes": ["The change that spin–orbit coupling makes to the gap is from HSE06 made self-consistent with it.", "Coordinates of k are in the reciprocal axes of the conventional cell."], "values": {"band_gap_eV": 3.13, "gap_type": "direct", "valence_top_at": "zone-boundary point k = (0.5, 0.5, 0.5)", "conduction_bottom_at": "zone-boundary point k = (0.5, 0.5, 0.5)", "least_direct_gap_eV": 3.13, "band_gap_with_spin_orbit_eV": 2.87, "least_direct_gap_with_spin_orbit_eV": 2.87}, "structure": {"cell": {"a": 5.058, "b": 5.182, "c": 5.702, "alpha": 63.04, "beta": 67.53, "gamma": 64.31}, "sites": [["In", "1a", 0, 0, 0], ["Np", "1h", 0.5, 0.5, 0.5], ["O", "2i", 0.0783, 0.7576, 0.7574], ["O", "2i", 0.2665, 0.5828, 0.2667], ["O", "2i", 0.396, 0.1388, 0.7312], ["H", "2i", 0.1066, 0.2603, 0.2381]], "relaxed_in": "r²SCAN", "starting_structure": "a calculated one from the Alexandria database"}, "ground_state": {"method": "r²SCAN", "program": "our DFT code", "energy_above_hull_meV_per_atom": 63, "band_gap_eV": 1.33, "band_gap_with_spin_orbit_eV": 1.17, "magnetic_order": "none"}, "repeats": [{"of": "relaxation and ground state", "report": ["VASP relaxed InNpO₄(OH)₂ again in r²SCAN, from our DFT code's structure but with its own starting spins, with VASP's own PAW files and energies of the elements. Our DFT code's values are in brackets.", "It has space group P-1, with a = 5.054 Å (5.058 Å), b = 5.177 Å (5.182 Å), c = 5.699 Å (5.702 Å), α = 63.10° (63.04°), β = 67.50° (67.53°), γ = 64.26° (64.31°), and no atom shifted by more than 0.007 Å within the cell.", "Formation energy: −1.944 eV per atom (−1.923).", "Volume: 11.65 Å³ per atom (11.68).", "Gap in HSE06: 3.13 eV (3.13).", "Gap in r²SCAN: 1.34 eV (1.33).", "For the gap, VASP ran HSE06 on a coarse k-mesh. Its gap is corrected by the change in our DFT code's from that mesh to the ground state's, which is under 0.01 eV."], "run_times": {"this_calculation": ["The learned potential PET-OMat, finite-difference Hessian to precondition DFT's relaxation (10 atoms): 7 s on 4 vCPUs (AMD EPYC).", "Our DFT code, HSE06 single point with band energies (10 atoms, 3×3×3 k-mesh, bands at 1 k-point): 22 s on 16 vCPUs (Intel Xeon)."]}}], "run_times": {"this_property": ["Our DFT code, HSE06 single point with band energies, 2 runs (10 atoms): 39 s (36 k-points, bands at 1 k-point) and 2.0 min (150 k-points, bands at 7 k-points) on 16 vCPUs (Intel Xeon).", "Our DFT code, HSE06+SOC single point with band energies (10 atoms, 36 k-points, bands at 1 k-point): 2.6 min on 16 vCPUs (Intel Xeon).", "Together these used 84 vCPU-minutes."]}}